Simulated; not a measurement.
{"fragment": "H", "formula": "H", "covered_by": "CH2CHCH2*, 2 in the cell, or 2.0 a nm²", "face": "Rh(111)", "about": "Part of a network of reactions for the thermal atomic layer deposition of Rh on itself. The slab was cut from the crystal at rev-vdW-DF2's lattice (a = 3.811 Å), and is 6.6 Å thick, with its lowest 50% of atoms held. In rev-vdW-DF2's tests of this slab with Cl, CO and an adatom, a finer k-mesh than the energies' moved an energy of adsorption by up to 0.01 eV (0.6%), a wider cell (where the site was the same) by 0.04 eV (2.1%), and more held layers by 0.06 eV (3.0%), where the percentages are of those energies' mean size. The clean slab has no moment in rev-vdW-DF2, but r²SCAN+rVV10 has a magnetic state that is 3 meV an atom lower, which isn't used.", "method": "Plane-wave PAW DFT in our DFT code. rev-vdW-DF2 made the structures and vibrations, from starts that learned potentials proposed, and r²SCAN+rVV10, optB88-vdW and RPBE are single points on those structures. optB88-vdW is close kin to rev-vdW-DF2, so their agreement shows little. RPBE has no dispersion, so it binds large fragments too weakly, to the slab and to each other. A star marks what is adsorbed. Energies are electronic, with no zero-point energy unless they say so. PET-MAD ran with D3 dispersion. The slab is Rh64, with its lowest 32 atoms held, in a cell of 1.01 nm² by 22.5 Å, with a dipole correction. Its k-mesh is 2×2 shifted for structures and 3×3 shifted for energies, which are extrapolated from a Gaussian smearing of 0.2 eV. Each energy had a search for lower electronic states. rev-vdW-DF2's also tested for a magnet, and the other methods have spin only where it found one. In a bond or a structure the slab's atoms are marked (s) and the layer's (l), and z is from the slab's highest atom under the layer alone. Atoms count as bonded within 1.22 times the sum of their covalent radii plus 0.1 Å, and hollows of different stacking aren't told apart. Wavenumbers are with the slab held still, so by the reduced mass the stretch of a bond to one of its atoms is too low, by up to about half where that atom is much the lighter. The layer is held still too, so the stretch of a heavy atom's bond to one of its light atoms can be several times too low. The layer's copies are spectators, and whatever the equation names is added to them. Every structure has that same count, which stay whole on the slab but are arranged anew, and its energy is taken against the layer alone, as its own search arranged it, which needn't be the lowest way. What is added can squeeze the spectators into the rest of a small cell, which can cost more than on a wide face at this coverage. Only a metal atom that is added, bare or in a complex, may bond to spectators, and not if one of its ligands is their like. Any other bond to one counts as another species, and so as another step. Whether such a layer would form, or last at a process's temperature, isn't tested here.", "the_layer_alone_in_rev-vdW-DF2": {"copies_by_their_bonds": {"C to 1 Rh (×3)": 2}}, "known_errors": ["Against 9 binding energies of H, O and small molecules on Ru, Rh and Ir, derived from measurements, the mean absolute error was 0.33 eV (29% of the mean size) in rev-vdW-DF2, 0.49 (43%) in r²SCAN+rVV10, 0.33 (29%) in optB88-vdW and 0.29 (25%) in RPBE. In rev-vdW-DF2, all of them were too strong. RPBE's error is mostly that of NH₃ and two alkanes, which it binds too weakly or not at all. In rev-vdW-DF2, 7 differences between them of over 0.2 eV (0.61 on average) were 25% off, and 100% had the right sign. So rev-vdW-DF2 missed our pass mark (0.2 eV and 25%, with differences under 50% off and 85% right in sign). Trends between faces are barely tested. No measured case had a halogen, a precursor or a large ligand, or was on Mo or a compound.", "That check is of clean faces. Among spectators only two values were checked, water's binding among O on Ru and CO's barrier to burning among O on Rh (with 0.44 of a layer, against the measured 0.5), and the mean absolute error was 0.18 eV (20% of the mean size) in rev-vdW-DF2, 0.33 (37%) in r²SCAN+rVV10, 0.18 (21%) in optB88-vdW and 0.27 (30%) in RPBE. These are too few for a pass.", "A lower arrangement may exist. A fragment that is no step's reactant has seldom had such a start.", "Of 161 random states and tops on covered faces, a search twice as long from another seed found one lower by over 0.1 eV for 29 (18%), by 1.12 eV at most, and only a higher one for 25. It found one for 1 of the 2 that had none.", "In 14 random cases with no spin in the narrower cells, VASP's r²SCAN+rVV10 gave the saddles' heights over their two ends within 0.008 eV of this program's on average (1.0% of their mean size), and 0.04 eV at worst."], "search": "The learned potential PET-MAD relaxed 56 starts, and then 32 changes to the lowest. Another learned potential relaxed the lowest again. DFT relaxed 4 of the proposed structures.", "reaction": "0.5 H2(g) → H*", "its_energy_eV": {"covered": {"rev-vdW-DF2": -0.51, "r²SCAN+rVV10": -0.64, "optB88-vdW": -0.45, "RPBE": -0.34, "range": "0.30 eV, 62% of their mean size (0.19 eV without RPBE)", "signs": "agree"}, "clean": {"rev-vdW-DF2": -0.52, "r²SCAN+rVV10": -0.64, "optB88-vdW": -0.46, "RPBE": -0.37}}, "rise_from_the_clean_face_eV": {"rev-vdW-DF2": 0.01, "r²SCAN+rVV10": 0.0, "optB88-vdW": 0.01, "RPBE": 0.03, "range": "0.03 eV, of values near zero (0.01 eV without RPBE)", "signs": "too near zero to tell"}, "in_rev-vdW-DF2": {"bonded": "H to 3 Rh", "bonded_on_the_clean_face": "H to 3 Rh", "bonds_to_the_slab_Å": {"H1–Rh(s)": [1.83, 1.86, 1.87]}, "bader_charge_e": -0.18, "work_function_eV": {"the_layer_alone": 4.41, "with_it": 4.42}, "wavenumbers_cm-1": "717 812 1091", "to_the_nearest_spectators_Å": ["H1–C(l) 3.21", "H1–H(l) 3.43"], "structure_Å": "H1 0.00 0.00 0.80; Rh(s) 0.01 -1.60 -0.17; Rh(s) -1.36 0.77 -0.16; Rh(s) 1.39 0.78 -0.17; C(l) 2.50 -1.53 2.12; H(l) -1.05 -2.82 2.45"}, "run_times": ["a search for a fragment's layers with the learned potential PET-MAD (136 atoms): 3,012 s on 16 vCPUs (AMD EPYC).", "anneals by molecular dynamics, and relaxations with a learned potential, and not DFT (80 atoms): 85 s on one shared H100.", "relaxations with a learned potential, and not DFT, 2 runs (80 to 81 atoms): 2 s each on one shared H100.", "rev-vdW-DF2 relaxation of a slab in our DFT code, 8 runs (80 to 81 atoms): 57 to 186 s each on 16 vCPUs (AMD EPYC).", "rev-vdW-DF2 single point on a slab in our DFT code, with a search for lower electronic states, 4 runs (80 to 81 atoms): 34 to 1,005 s each on 16 vCPUs (AMD EPYC, Intel Xeon).", "a search for a fragment's poses with the learned potential PET-MAD (65 atoms): 43 s on 16 vCPUs (AMD EPYC).", "a search for a fragment's poses among spectators with the learned potential PET-MAD (81 atoms): 241 s on 16 vCPUs (AMD EPYC).", "r²SCAN+rVV10 single point on a slab in our DFT code, with a search for lower electronic states, 2 runs (80 to 81 atoms): 249 to 276 s each on 16 vCPUs (AMD EPYC, Intel Xeon).", "optB88-vdW single point on a slab in our DFT code, with a search for lower electronic states, 2 runs (80 to 81 atoms): 52 to 109 s each on 16 vCPUs (AMD EPYC, Intel Xeon).", "RPBE single point on a slab in our DFT code, with a search for lower electronic states, 2 runs (80 to 81 atoms): 37 to 48 s each on 16 vCPUs (AMD EPYC).", "rev-vdW-DF2 force constants of an adsorbate by finite differences in our DFT code (81 atoms): 71 s on 16 vCPUs (AMD EPYC)."]}